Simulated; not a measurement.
{"material": "amorphous SiO₂/largely crystalline HfO₂ with an oxide layer of 75% U and 25% B", "family": "dipole layers between amorphous silica and largely crystalline hafnia", "design": {"dopant": "U", "codopant": "B", "share": 25}, "added_cations_1e14_per_cm2": {"B": 1.81, "U": 5.44}, "method": "Learned potentials made this structure. NEP89 quenched the two films, and PET-MAD relaxed them, and then, with every mass set to 25 u, melted the middle of the stack at 5000 K, held it at 3200 K for 4.5 ps, cooled it to 1400 K in 9 ps and then to 100 K, and relaxed it. r²SCAN at 500 eV (PAW, Γ point, dipole correction) then relaxed it for up to 12 steps, towards 0.12 eV/Å. Atoms tagged 0 stayed where the potentials put them, and those tagged 2 moved as one body. The undoped stacks' and crystalline oxides' values were calculated beforehand in the DFT code, with the same PAW files. A threshold shift is the vacuum step of a blank, which is the same stack with a layer of HfO₂, less this stack's.", "check_against_measurements": "This method missed its check: for six elements, differences between mean shifts were 0.32 V off, where 0.25 was allowed and predicting no change gives 0.44. That supports a large change's direction, and not its size. The other quantities are unchecked. No measured shift was compared for B. No measured shift was compared for U.", "limits": "There is no silicon channel, gate metal or fixed charge, and the layer was put at the interface by hand. The potentials have no explicit long-range electrostatics. PET-MAD's energies favour large dipoles more than r²SCAN's do, so it probably exaggerates differences between layers. The slab's free faces can set its gap. The melt's height is fixed by an assumed volume for each oxide, which the added thickness mostly repeats.", "note": "This is one small glass. Its step scatters from glass to glass by 0.6 to 1.2 V, depending on the layer, so only the mean of many is a prediction. A state's shares are as the DFT code divides it among the atoms, and another division would give other shares.", "zero_of_the_shifts": "The blank only adds HfO₂ to HfO₂, which should shift nothing, yet its vacuum step lies 0.26 ± 0.05 V from that of the stack with no layer, for an unknown cause. So the zero of these shifts is unsure by about that much, and those from the blank were mostly more negative than the measured ones.", "threshold_shift_of_all_cells_V": {"mean": -0.336, "standard_error": 0.064, "cells": 117, "mean_from_the_stack_with_no_layer": -0.076}, "r2SCAN": {"vacuum_step_hafnia_less_silica_eV": -0.892, "slab_gap_eV": 1.758, "highest_filled_state_shares": {"O": 0.95, "Si": 0.0, "Hf": 0.04, "U": 0.01, "B": 0.0}, "lowest_empty_state_shares": {"O": 0.09, "Si": 0.0, "Hf": 0.0, "U": 0.91, "B": 0.0}, "threshold_shift_V": -0.525, "largest_force_left_eV_per_angstrom": 0.874, "dopants": {"B": {"effective_coordination_number": 2.91, "oxygen_bond_angstrom": 1.362, "share_of_its_oxygens_on_Si": 0.83, "share_of_its_oxygens_on_Hf": 0.0}, "U": {"effective_coordination_number": 4.5, "oxygen_bond_angstrom": 2.029, "share_of_its_oxygens_on_Si": 0.14, "share_of_its_oxygens_on_Hf": 0.5}}, "Si_O_Si_bridges": 43, "oxygens_on_one_Si": 10, "O_O_bonds": 0}, "structure_from_the_learned_potentials": {"cell_angstrom": [10.5, 10.5, 30.0], "elements": "O O O O O O Si O O O O O Si Si O O Si O O Si O O Si Si O O O Si O Si Si O O O O O Si O O O Si O O Si Si Si O Si Si Si Si Si O O Si Si O O O O O Si O O Si O O O O O O O Hf O Hf Hf O Hf Hf Hf O Hf O O O O O O O Hf Hf O Hf Hf O O O O Hf O O O Hf O O O O Hf O O O O O Hf O O O Hf Hf Hf O Hf O O O Hf Hf O O O O O O O O O O Hf Hf O O O Hf O O O O O O O O U O O O O O B O B O O O U U U U U O O O O O", "tags": "11011101000011110100001111110101011001101010001011111001111110011000000121112121222212212121211121221121211211122111211112222122112212222121112211111111111111111111111111111", "positions_angstrom": [[9.5, 2.937, 11.27], [3.313, 9.185, 12.4], [5.738, 10.232, 6.23], [5.216, 7.592, 11.162], [2.844, 2.192, 18.898], [4.658, 1.664, 10.327], [6.43, 6.566, 7.458], [9.219, 6.88, 11.223], [1.25, 0.537, 7.343], [0.655, 1.933, 5.223], [3.642, 8.702, 6.668], [6.142, 5.999, 8.98], [4.999, 2.994, 13.709], [4.946, 6.557, 9.969], [10.081, 1.284, 9.001], [5.503, 8.625, 13.58], [0.728, 7.141, 7.859], [2.296, 2.082, 9.257], [9.621, 7.134, 5.313], [8.644, 1.46, 8.198], [10.139, 5.967, 7.617], [3.02, 0.403, 5.55], [0.733, 7.099, 13.904], [2.388, 2.78, 12.911], [10.026, 1.221, 13.684], [0.917, 3.417, 13.081], [8.798, 9.521, 13.439], [8.586, 6.325, 12.635], [0.461, 9.756, 5.118], [4.899, 8.85, 12.129], [0.999, 1.764, 8.38], [4.29, 5.235, 10.605], [2.16, 6.698, 7.207], [0.829, 7.249, 9.519], [6.956, 2.039, 11.664], [4.944, 6.432, 6.744], [1.363, 0.512, 5.727], [7.846, 2.24, 9.352], [8.938, 0.462, 11.31], [7.773, 0.113, 7.972], [3.464, 0.97, 9.485], [8.379, 9.39, 5.801], [3.052, 3.606, 11.69], [7.14, 9.61, 6.858], [4.124, 10.233, 6.608], [3.674, 7.267, 7.379], [4.956, 1.53, 13.012], [10.28, 2.947, 6.208], [0.326, 6.599, 10.92], [9.781, 0.033, 12.625], [2.211, 10.243, 11.872], [8.351, 1.913, 10.876], [0.506, 4.981, 10.908], [0.056, 8.493, 7.264], [9.87, 8.713, 5.811], [5.593, 1.187, 11.574], [2.297, 1.211, 12.572], [1.105, 7.04, 12.309], [8.676, 4.893, 17.8], [5.02, 9.315, 15.965], [10.448, 10.418, 16.224], [9.252, 5.818, 6.261], [8.962, 2.128, 6.746], [5.69, 10.092, 11.424], [10.333, 4.041, 12.05], [9.746, 4.379, 5.617], [3.961, 7.389, 8.974], [6.796, 8.162, 7.522], [7.65, 5.815, 6.666], [4.055, 0.388, 8.101], [0.745, 3.134, 7.523], [2.639, 10.335, 10.3], [5.185, 6.793, 23.352], [8.94, 4.247, 20.668], [10.469, 5.335, 16.544], [8.478, 5.874, 19.598], [5.184, 2.909, 24.825], [5.204, 6.225, 19.148], [3.434, 4.205, 24.455], [6.854, 8.604, 20.787], [1.685, 2.91, 24.828], [6.936, 9.456, 24.453], [10.435, 0.426, 23.067], [6.935, 2.955, 22.871], [4.3, 1.258, 16.839], [5.187, 8.161, 24.823], [5.184, 0.102, 24.878], [8.579, 9.338, 17.56], [3.433, 2.954, 22.871], [1.832, 5.91, 19.372], [3.435, 9.456, 24.453], [2.331, 9.898, 17.406], [6.932, 4.205, 24.455], [10.422, 2.884, 20.733], [8.619, 9.596, 20.437], [0.258, 9.435, 18.908], [3.435, 0.427, 23.064], [7.1, 6.53, 13.062], [8.683, 6.792, 23.353], [10.438, 8.206, 22.867], [3.49, 7.478, 19.224], [9.768, 7.209, 16.53], [10.435, 9.453, 24.454], [1.522, 2.344, 16.137], [3.436, 5.678, 23.066], [8.66, 7.14, 21.289], [5.154, 2.379, 21.07], [1.684, 6.791, 23.351], [5.979, 3.039, 14.95], [10.342, 6.772, 19.42], [1.696, 9.617, 20.894], [8.685, 8.16, 24.824], [8.684, 0.102, 24.882], [7.052, 3.052, 20.763], [7.436, 1.958, 19.06], [3.751, 10.156, 19.387], [10.436, 2.953, 22.873], [1.672, 0.433, 19.33], [10.435, 8.351, 20.701], [3.261, 3.136, 20.629], [5.24, 9.596, 21.3], [5.186, 1.542, 23.353], [3.436, 8.205, 22.869], [1.684, 5.351, 24.878], [5.184, 5.351, 24.88], [10.218, 1.832, 15.547], [1.685, 1.542, 23.355], [8.686, 2.911, 24.828], [4.491, 6.233, 14.672], [1.7, 7.074, 21.183], [8.681, 5.351, 24.881], [6.933, 5.678, 23.066], [7.103, 5.464, 15.743], [6.938, 8.206, 22.868], [1.684, 8.16, 24.822], [6.937, 0.43, 23.065], [1.686, 0.101, 24.881], [3.538, 8.62, 20.896], [10.434, 4.205, 24.457], [5.177, 7.034, 21.129], [1.461, 4.28, 20.689], [1.641, 7.094, 17.443], [8.687, 1.543, 23.356], [10.432, 5.678, 23.067], [8.409, 1.688, 16.662], [10.418, 1.554, 19.161], [5.247, 7.226, 17.355], [5.698, 3.75, 17.482], [6.59, 4.798, 19.879], [3.171, 4.658, 16.653], [9.424, 3.771, 15.607], [0.667, 8.672, 16.834], [5.18, 4.159, 12.568], [1.717, 1.732, 21.177], [8.684, 1.815, 21.311], [0.658, 9.825, 12.096], [7.029, 7.252, 19.27], [4.194, 4.354, 11.624], [0.932, 4.651, 18.089], [8.64, 8.425, 14.171], [3.696, 4.838, 19.556], [9.241, 4.877, 12.903], [0.897, 5.766, 14.762], [5.976, 7.179, 14.995], [3.517, 2.927, 16.788], [4.513, 9.473, 17.707], [8.378, 0.322, 18.546], [7.41, 3.686, 16.522], [1.181, 8.4, 14.702], [7.717, 8.255, 15.139], [6.343, 9.849, 18.783], [3.394, 3.06, 14.206], [9.463, 7.286, 13.788]]}, "structure_after_r2SCAN": {"cell_angstrom": [10.5, 10.5, 30.0], "elements": "O O O O O O Si O O O O O Si Si O O Si O O Si O O Si Si O O O Si O Si Si O O O O O Si O O O Si O O Si Si Si O Si Si Si Si Si O O Si Si O O O O O Si O O Si O O O O O O O Hf O Hf Hf O Hf Hf Hf O Hf O O O O O O O Hf Hf O Hf Hf O O O O Hf O O O Hf O O O O Hf O O O O O Hf O O O Hf Hf Hf O Hf O O O Hf Hf O O O O O O O O O O Hf Hf O O O Hf O O O O O O O O U O O O O O B O B O O O U U U U U O O O O O", "tags": "11011101000011110100001111110101011001101010001011111001111110011000000121112121222212212121211121221121211211122111211112222122112212222121112211111111111111111111111111111", "positions_angstrom": [[9.546, 2.904, 11.256], [3.347, 9.186, 12.42], [5.738, 10.232, 6.23], [5.221, 7.589, 11.134], [2.96, 2.623, 18.748], [4.687, 1.714, 10.303], [6.43, 6.566, 7.458], [9.231, 6.838, 11.214], [1.25, 0.537, 7.343], [0.655, 1.933, 5.223], [3.642, 8.702, 6.668], [6.142, 5.999, 8.98], [5.072, 2.997, 13.666], [4.942, 6.548, 9.956], [10.082, 1.279, 8.991], [5.609, 8.616, 13.476], [0.728, 7.141, 7.859], [2.297, 2.077, 9.254], [9.621, 7.134, 5.313], [8.644, 1.46, 8.198], [10.139, 5.967, 7.617], [3.02, 0.403, 5.55], [0.709, 7.078, 13.913], [2.421, 2.79, 12.895], [10.024, 1.243, 13.576], [0.94, 3.408, 13.1], [8.839, 9.501, 13.384], [8.594, 6.294, 12.626], [0.461, 9.756, 5.118], [4.921, 8.863, 12.072], [0.999, 1.764, 8.38], [4.27, 5.231, 10.573], [2.16, 6.698, 7.207], [0.833, 7.237, 9.52], [6.999, 2.017, 11.663], [4.944, 6.432, 6.744], [1.363, 0.512, 5.727], [7.858, 2.257, 9.346], [8.948, 0.424, 11.242], [7.773, 0.113, 7.972], [3.489, 0.992, 9.484], [8.379, 9.39, 5.801], [3.055, 3.598, 11.659], [7.14, 9.61, 6.858], [4.124, 10.233, 6.608], [3.674, 7.267, 7.379], [4.992, 1.525, 12.989], [10.28, 2.947, 6.208], [0.338, 6.58, 10.921], [9.798, 0.016, 12.56], [2.252, 10.25, 11.887], [8.382, 1.898, 10.857], [0.535, 4.962, 10.917], [0.056, 8.493, 7.264], [9.87, 8.713, 5.811], [5.617, 1.198, 11.54], [2.332, 1.213, 12.602], [1.103, 7.024, 12.32], [8.66, 5.288, 17.678], [5.083, 9.406, 15.781], [10.555, 10.549, 16.132], [9.252, 5.818, 6.261], [8.962, 2.128, 6.746], [5.674, 10.106, 11.337], [10.352, 4.02, 12.049], [9.746, 4.379, 5.617], [3.961, 7.389, 8.974], [6.796, 8.162, 7.522], [7.65, 5.815, 6.666], [4.055, 0.388, 8.101], [0.745, 3.134, 7.523], [2.702, 10.356, 10.326], [5.299, 7.302, 23.184], [8.989, 4.75, 20.566], [10.598, 5.461, 16.695], [8.551, 6.335, 19.442], [5.298, 3.418, 24.658], [5.298, 6.589, 19.024], [3.548, 4.714, 24.288], [6.95, 9.016, 20.659], [1.799, 3.419, 24.66], [7.05, 9.965, 24.285], [10.549, 0.935, 22.899], [7.049, 3.464, 22.703], [4.343, 1.415, 16.641], [5.301, 8.67, 24.656], [5.298, 0.61, 24.71], [8.741, 9.567, 17.578], [3.547, 3.463, 22.703], [1.854, 6.228, 19.412], [3.549, 9.965, 24.285], [2.489, 9.72, 16.988], [7.046, 4.714, 24.288], [10.558, 3.507, 20.391], [8.698, 10.084, 20.255], [0.464, 9.87, 18.794], [3.549, 0.936, 22.896], [7.107, 6.512, 13.028], [8.797, 7.3, 23.186], [10.552, 8.715, 22.699], [3.73, 8.009, 19.005], [9.864, 7.351, 16.482], [10.549, 9.962, 24.287], [1.609, 2.354, 16.075], [3.55, 6.187, 22.898], [8.745, 7.639, 21.121], [5.293, 2.805, 20.921], [1.798, 7.3, 23.183], [6.025, 3.072, 14.925], [10.403, 7.292, 19.27], [1.789, 10.1, 20.855], [8.799, 8.669, 24.656], [8.798, 0.611, 24.715], [7.216, 3.465, 20.578], [7.599, 2.517, 18.71], [3.701, 10.603, 19.122], [10.55, 3.462, 22.706], [1.746, 0.933, 19.322], [10.53, 8.835, 20.564], [3.428, 3.574, 20.52], [5.356, 10.09, 21.007], [5.3, 2.051, 23.185], [3.55, 8.714, 22.701], [1.798, 5.86, 24.711], [5.298, 5.86, 24.712], [10.298, 1.879, 15.416], [1.799, 2.05, 23.187], [8.8, 3.42, 24.66], [4.518, 6.284, 14.605], [1.819, 7.551, 20.985], [8.795, 5.86, 24.714], [7.047, 6.186, 22.898], [7.25, 5.378, 15.484], [7.052, 8.715, 22.7], [1.798, 8.669, 24.654], [7.051, 0.938, 22.897], [1.8, 0.61, 24.713], [3.652, 9.115, 20.709], [10.548, 4.714, 24.289], [5.274, 7.512, 21.003], [1.702, 4.742, 20.836], [1.652, 6.907, 17.402], [8.801, 2.052, 23.188], [10.546, 6.187, 22.9], [8.435, 1.678, 16.446], [10.494, 1.965, 18.965], [5.447, 7.215, 17.108], [5.641, 4.012, 17.331], [6.675, 5.208, 19.704], [2.752, 4.733, 16.699], [9.558, 3.815, 15.812], [0.724, 8.74, 16.808], [5.216, 4.131, 12.491], [1.811, 2.209, 20.967], [8.832, 2.316, 21.085], [0.696, 9.83, 12.062], [7.082, 7.702, 19.124], [4.205, 4.335, 11.576], [0.525, 4.752, 18.647], [8.658, 8.423, 14.131], [3.753, 5.279, 19.444], [9.242, 4.84, 12.898], [0.856, 5.76, 14.792], [6.008, 7.222, 14.974], [3.541, 3.105, 16.63], [4.585, 9.781, 17.502], [8.519, 0.68, 18.368], [7.454, 3.785, 16.552], [1.163, 8.405, 14.685], [7.765, 8.293, 15.128], [6.402, 10.335, 18.417], [3.455, 3.113, 14.162], [9.459, 7.266, 13.77]]}, "run_times": ["melt and quench of 2 cells with the learned potential PET-MAD, 64 runs (173 atoms): 2,401 to 6,276 s each on 4 vCPUs (AMD EPYC, Intel Xeon).", "r²SCAN relaxation, 126 runs (173 atoms): 574 to 7,458 s each on 16 vCPUs (AMD EPYC, Intel Xeon).", "HSE06 single point, 4 runs (173 atoms): 693 to 2,666 s each on 16 vCPUs (AMD EPYC, Intel Xeon)."]}